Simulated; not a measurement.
{"formula": "SrSiS3", "space_group": "C2/m", "property": "lattice thermal conductivity", "of": {"temperature_K": 300}, "method": {"name": "harmonic phonons by finite displacements in r²SCAN", "program": "Our DFT code for the forces and phonopy 4.13 for the interpolation, with our own scripts for the force constants and sums", "known_error": "In our tests of r²SCAN, 11 of 136 crystals with a measured structure had an imaginary mode, and in 7 crystals whose lowest mode was at 20i to 73i cm⁻¹, VASP's lay within 9 cm⁻¹ of it."}, "notes": ["Wavevectors q are in the reciprocal axes of the conventional cell.", "The remaining notes are on the crystal's structure and ground state.", "The gap in r²SCAN is typically 20 to 30% too narrow, by our tests."], "caution": "Some of these results are doubtful; see the notes after them.", "values": {"conductivity_W_per_m_K": null}, "structure": {"cell": {"a": 11.305, "b": 8.831, "c": 4.744, "beta": 93.04}, "sites": [["Sr", "4i", 0.203, 0, 0.7487], ["Si", "4g", 0, 0.3315, 0], ["S", "4i", 0.4011, 0, 0.2268], ["S", "8j", 0.1263, 0.2081, 0.2345]], "relaxed_in": "r²SCAN", "starting_structure": "a calculated one from the Alexandria database"}, "ground_state": {"method": "r²SCAN", "program": "our DFT code", "energy_above_hull_meV_per_atom": 41, "magnetic_order": "none"}, "notes_on_the_results": {"notes": ["No conductivity was calculated, since the Boltzmann equation needs every phonon to be real.", "There are imaginary modes at 1 of the 9 wavevectors that were calculated. The lowest calculated mode is 45i cm⁻¹ at the zone-boundary point q = (1, 0, 0). It has 78% of its kinetic energy on S and 18% on Sr. S moves furthest. So the crystal would distort at 0 K, unless zero-point motion prevents it. Heat can make such a structure stable, which harmonic phonons can't show."]}, "run_times": {"this_property": ["Our DFT code, r²SCAN single point, 19 runs (10 atoms, 96 k-points): 18 to 28 s each on 4 vCPUs (AMD EPYC), summing to 7.2 min.", "Our DFT code, r²SCAN single point, 91 runs: from 9 s (20 atoms, 48 k-points) to 33 s (40 atoms, 24 k-points) on 16 vCPUs (AMD EPYC), summing to 27 min.", "Our DFT code, r²SCAN DFPT permittivity and Born charges with their ground state (10 atoms, 45 k-points, further k-points of its own for the field's response): 16 s on 16 vCPUs (AMD EPYC).", "phonopy, phonon spectrum and thermal properties from given force constants (10 atoms): 6 s on 4 vCPUs (Intel Xeon).", "phonopy, phonon density of states from given force constants (10 atoms): 4 s on 4 vCPUs (Intel Xeon).", "Together these used 7.7 vCPU-hours."]}}